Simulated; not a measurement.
{"formula": "PrCu3Fe4O12", "space_group": "Im-3", "property": "dielectric response", "method": {"name": "r²SCAN+U (U = 2.5 eV on Fe) finite displacements for the vibrations and the Born charges, by forces and Berry phases, and HSE06 perturbation theory for the electronic permittivity, at 0 K, in its magnetic order", "program": "our DFT code", "known_error": "In our tests of this method on magnetic insulators in which HSE06 gave a value, most of them with a U, the electronic permittivity was typically 5% from the measured one (12 crystals, whose mean errors reached 10%), and the static one typically 7% (15, many measured at room temperature, whose mean errors reached 21%), but no tested crystal had 4f in the core."}, "notes": ["Perturbation theory here doesn't take r²SCAN with spin, so the electronic permittivity is HSE06's, on the same structure.", "The indices and the reflectance, at normal incidence, hold well below the gap and above the vibrations, and the polarisability is by Clausius and Mossotti's relation.", "Tensors have x along a and y in the plane of a and b, and a Born tensor is that of the atom at its site's listed position, with a row for each direction of the field.", "The listed frequencies are harmonic, at Γ and transverse, with each degenerate set given once. Stability away from Γ wasn't calculated.", "The remaining notes are on the crystal's structure and ground state.", "The measured crystal that matches it was made under high pressure, and may be only metastable at normal pressure.", "Pr is calculated as trivalent, with its 4f electrons held in the core, so their moment and levels are left out. Its PAW file is pslibrary's, regenerated with an added f projector that was set by agreement with VASP.", "Pr's filled 4f level can really lie above the anions' bands, and narrow the gap greatly.", "In our tests on oxides, the gap in r²SCAN with a U missed measured ones by 0.5 eV on average, and was about as often too wide as too narrow.", "r²SCAN+U can choose the wrong magnetic order, or give one to a crystal that really has none."], "caution": "Some of these results are doubtful; see the notes after them.", "structure": {"cell": {"a": 7.412}, "sites": [["Pr", "2a", 0, 0, 0], ["Cu", "6b", 0, 0.5, 0.5], ["Fe", "8c", 0.25, 0.25, 0.25], ["O", "24g", 0, 0.1667, 0.312]], "relaxed_in": "r²SCAN+U (U = 2.5 eV on Fe)", "starting_structure": "a measured one from the Crystallography Open Database"}, "values": {"static_permittivity": 20.7, "electronic_permittivity": 7.6, "ionic_permittivity": 13.1, "refractive_index": 2.76, "principal_refractive_indices": [2.757, 2.757, 2.757], "birefringence": 0.0, "reflectance_below_the_gap": 0.219, "electronic_polarisability_Å3_per_formula_unit": 33.4, "static_permittivity_tensor": [[20.7, 0, 0], [0, 20.7, 0], [0, 0, 20.7]], "electronic_permittivity_tensor": [[7.6, 0, 0], [0, 7.6, 0], [0, 0, 7.6]], "born_charges_e": [{"site": "Pr", "mean": 4.35}, {"site": "Cu", "mean": 2.03, "tensor": [[3.27, 0, 0], [0, 1.25, 0], [0, 0, 1.56]]}, {"site": "Fe", "mean": 4.53, "tensor": [[4.53, -0.79, 0.29], [0.29, 4.53, -0.79], [-0.79, 0.29, 4.53]]}, {"site": "O", "mean": -2.38, "tensor": [[-3.06, 0, 0], [0, -1.73, 0.64], [0, 0.82, -2.34]]}], "infrared_active_frequencies_cm-1": [115, 152, 181, 231, 288, 311, 344, 414, 479, 580, 593], "permittivity_that_each_adds": [1.55, 0.38, 0.09, 1.83, 4.14, 0.05, 0.04, 0.83, 4.05, 0.05, 0.08], "other_optical_frequencies_cm-1": [160, 213, 263, 367, 420, 463, 468, 476, 496, 558, 580, 591], "highest_polar_longitudinal_frequency_cm-1": 645}, "ground_state": {"method": "r²SCAN+U", "program": "our DFT code", "energy_above_hull_meV_per_atom": 0, "magnetic_order_without_4f_moments": "antiferromagnetic"}, "notes_on_the_results": {"notes": ["Of the 13.1 that the ions add to the mean permittivity, 4.14 comes from the vibration at 288 cm⁻¹ (kinetic energy 50% Fe and 40% O), 4.05 from that at 479 cm⁻¹ (86% O) and 1.83 from that at 231 cm⁻¹ (59% Fe and 35% Cu). The lowest vibration that adds 0.1 or more is at 115 cm⁻¹ (63% Pr, 20% Fe and 11% Cu), and adds 1.55. The polar vibrations' mean frequency, weighted by what each adds and taken over inverse squares, is 231 cm⁻¹.", "The lowest optical vibration's kinetic energy is 63% Pr, 20% Fe and 11% Cu, and the highest one's 86% O and 13% Cu.", "Where the gap without exact exchange is narrow or closed, as it is here, HSE06's electronic permittivity can be far off.", "Whether it has a gap depends on its magnetic state, since it is a metal in at least one other that was tried.", "The structure's symmetry forbids piezoelectricity.", "For comparison, the crystal was relaxed again and calculated wholly in PBEsol, with a U of 3.5 eV on Fe. Its volume there is 0.8% smaller. Its gap on the k-mesh is then 0.70 eV. That gives a mean electronic permittivity of 14.46 and a static one of 29.5, with the lowest vibration at 113 cm⁻¹. That relaxation, and any run in PBEsol with phonons or Berry phases, count in this record's times, but not in its values."]}, "run_times": {"this_property": ["Our DFT code, r²SCAN+U finite-difference Γ-point phonons with their ground state (40 atoms, 54 k-points, spin-polarised): 25 min on 16 vCPUs (AMD EPYC).", "Our DFT code, r²SCAN+U single point with Berry-phase polarisation, 9 runs (40 atoms, 5×5×5 k-mesh, spin-polarised): 35 s to 2.7 min each on 16 vCPUs, summing to 18 min.", "Our DFT code, HSE06 single point (40 atoms, 3×3×3 k-mesh, spin-polarised): 5.2 min on 16 vCPUs (AMD EPYC).", "Our DFT code, HSE06 DFPT permittivity and Born charges with their ground state (40 atoms, 3×3×3 k-mesh, spin-polarised): 26 min on 32 vCPUs (AMD EPYC).", "Our DFT code, PBEsol+U single point (40 atoms, 3×3×3 k-mesh, spin-polarised): 20 s on 4 vCPUs (AMD EPYC).", "Our DFT code, PBEsol+U single point, 2 runs (40 atoms, spin-polarised): 24 s (5×5×5 k-mesh) and 37 s (128 k-points) on 16 vCPUs (AMD EPYC).", "Our DFT code, PBEsol+U relaxation (40 atoms, 54 k-points, spin-polarised, 5 steps): 49 s on 16 vCPUs (AMD EPYC).", "Our DFT code, PBEsol+U single point with band energies, 2 runs (40 atoms, 5×5×5 k-mesh, spin-polarised): 25 s (bands at 12 k-points) and 31 s (bands at 32 k-points) on 16 vCPUs (AMD EPYC).", "Our DFT code, PBEsol+U DFPT Γ-point phonons, permittivity and Born charges with their ground state (40 atoms, 5×5×5 k-mesh, 8×8×8 k-mesh for the field's response in a reduced basis, spin-polarised): 42 min on 32 vCPUs (Intel Xeon).", "Together these used 50 vCPU-hours."]}}